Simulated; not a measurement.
{"formula": "C15H16N2O6", "space_group": "P2_1", "property": "effective masses", "method": {"name": "r²SCAN+rVV10 without spin–orbit coupling or phonons, as the bare bands' conductivity masses, averaged over each edge's carriers at 300 K", "program": "The DFT code and BoltzTraP2 26.3.1"}, "notes": ["A carrier's mass is the harmonic mean over directions.", "The distance to the next band is the least at one k-point, among the states within 0.1 eV of the edge.", "A density-of-states mass gives the effective density of states at 300 K, and can lie under the conductivity mass where a band isn't parabolic.", "Values are capped at 50 mₑ. A heavier mass is only rough, and the interpolation's noise can make it far too light.", "Coordinates of k are in the reciprocal axes of the conventional cell.", "The remaining notes are on the crystal's structure and ground state.", "In a crystal of molecules, the gap in r²SCAN+rVV10 was typically 35 to 45% narrower than by G₀W₀ in our tests."], "caution": "The crystal's structure or ground state is in some doubt; see the notes after the results.", "structure": {"cell": {"a": 7.497, "b": 8.691, "c": 10.814, "beta": 92.65}, "sites": [["C", "2a", 0.0139, 0, 0.3719], ["C", "2a", -0.0099, 0.3436, 0.6009], ["C", "2a", 0.0168, 0.4318, 0.0873], ["C", "2a", 0.0622, 0.5531, 0.7395], ["C", "2a", 0.0698, 0.2417, 0.6855], ["C", "2a", 0.1425, 0.4511, 0.8251], ["C", "2a", 0.1465, 0.2947, 0.7974], ["C", "2a", 0.1885, 0.3361, 0.1083], ["C", "2a", 0.2149, 0.5174, 0.9461], ["C", "2a", 0.2824, 0.3448, 0.235], ["C", "2a", 0.3507, 0.7877, 0.1846], ["C", "2a", 0.4344, 0.9844, 0.6862], ["C", "2a", 0.4736, 0.449, 0.0841], ["C", "2a", 0.5233, 0.722, 0.4335], ["C", "2a", 0.4808, 0.3792, 0.2147], ["H", "2a", 0.0393, 0.9691, 0.8265], ["H", "2a", 0.0682, 0.8029, 0.4865], ["H", "2a", 0.0584, 0.6752, 0.76], ["H", "2a", 0.0772, 0.0801, 0.4369], ["H", "2a", 0.0835, 0.8668, 0.9675], ["H", "2a", 0.0736, 0.1201, 0.6635], ["H", "2a", 0.1656, 0.2151, 0.084], ["H", "2a", 0.2234, 0.7964, 0.1329], ["H", "2a", 0.2104, 0.2144, 0.8622], ["H", "2a", 0.2977, 0.6178, 0.9299], ["H", "2a", 0.3374, 0.7537, 0.711], ["H", "2a", 0.3683, 0.8871, 0.2456], ["H", "2a", 0.397, 0.7429, 0.4766], ["H", "2a", 0.3832, 0.164, 0.5023], ["H", "2a", 0.4614, 0.7779, 0.1232], ["H", "2a", 0.5823, 0.8309, 0.4063], ["O", "2a", 0.0723, 0.565, 0.0222], ["O", "2a", 0.217, 0.3239, 0.3329], ["O", "2a", 0.3348, 0.6484, 0.2558], ["O", "2a", 0.3064, 0.9356, 0.6219], ["O", "2a", 0.4245, 0.7395, 0.7807], ["O", "2a", 0.4104, 0.0263, 0.9608], ["N", "2a", 0.3136, 0.4097, 0.0264], ["N", "2a", 0.4907, 0.6219, 0.328]], "relaxed_in": "r²SCAN+rVV10", "starting_structure": "a measured one from the Crystallography Open Database"}, "values": {"electron_mass_mₑ": 19, "electron_masses_by_direction_mₑ": {"along b": 10, "at 8° from the normal to the bc plane": 20, "at 8° from c": "over 50"}, "electron_density_of_states_mass_mₑ": 8.4, "effective_density_of_conduction_states_at_300_K_per_cm3": 6.1e+20, "conduction_bottom_at": "zone-boundary point k = (0, 0, 0.5)", "distance_to_the_next_conduction_band_eV": 0.0, "hole_mass_mₑ": 25, "hole_masses_by_direction_mₑ": {"normal to the bc plane": 17, "along b": 19, "along c": "over 50"}, "hole_density_of_states_mass_mₑ": 17, "effective_density_of_valence_states_at_300_K_per_cm3": 1.7e+21, "valence_top_at": "zone-boundary point k = (0, 0.5, 0)", "distance_to_the_next_valence_band_eV": 0.0}, "ground_state": {"method": "r²SCAN+rVV10", "program": "dft", "energy_above_hull_meV_per_atom": 296, "magnetic_order": "none"}, "notes_on_the_results": {"notes": ["Electrons, whose edge lies at the zone-boundary point k = (0, 0, 0.5): 10.5 mₑ along b, 19.8 at 8° from the normal to the bc plane and 96 at 8° from c, with a harmonic mean of 19.2. Their density-of-states mass, with all bands and valleys, is 8.37 mₑ. At the edge's own wavevector, the next band lies 0.10 eV higher. Among the states within 0.1 eV of the edge, that vertical distance falls to zero.", "The valence band comes within 0.02 eV of its top at the zone-boundary point k = (0, 0, 0.5) too.", "Holes, whose edge lies at the zone-boundary point k = (0, 0.5, 0): 17.0 mₑ normal to the bc plane, 18.9 along b and 140 along c, with a harmonic mean of 25.3. Their band comes within 0.02 eV of that edge at the zone-boundary point k = (0, 0, 0.5), where the gap counts as direct. Their density-of-states mass, with all bands and valleys, is 16.9 mₑ. Two bands meet at the edge, to within 5 meV.", "The remaining notes are on the crystal's structure and ground state.", "The crystal's relaxation moved far from the starting structure.", "Its volume ends 6% smaller and its cell's b ends 6% shorter than in the measured structure from which it began. The calculation leaves out thermal and zero-point expansion."], "on_the_method": {"known_error": "We have no test on crystals of molecules or on bands as narrow as its electrons' and holes', whose masses depend strongly on the functional, and whose real carriers often hop as small polarons."}}, "run_times": {"this_property": ["r²SCAN+rVV10 single point with band energies, 5 runs (78 atoms, 18 k-points): from 20 s (bands at 1 k-point) to 3.4 min (bands at 320 k-points) on 16 vCPUs (Intel Xeon), summing to 10 min.", "BoltzTraP2, band interpolation and Boltzmann transport (78 atoms, 6 bands, 109 irreducible k-points): 2 s on 4 vCPUs (AMD EPYC).", "Together these used 2.7 vCPU-hours."]}}